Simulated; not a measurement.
{"material": "amorphous B₀.₅Ti₀.₅O₁.₅N₀.₁₇ on 4H-SiC", "family": "amorphous insulators on GaN and silicon carbide", "design": {"channel": "4H-SiC", "host": "B", "guest": "Ti", "share": 0.5, "nitrogen": 0.1}, "what": "one periodic stack of amorphous B₀.₅Ti₀.₅O₁.₅N₀.₁₇ and 4H-SiC(0001), with two interfaces", "formula": "Ti20B20C120H24N8O70Si120", "method": "Quenched from the melt with the learned potential PET-MAD, and partly relaxed in r²SCAN with the channel's inner planes held. The barriers use this stack's line-up, HSE06 edges for the channel, and dielectric-dependent PBE0 edges for the vibrating glass. The channel is two mirrored halves, whose backs are capped with hydrogen and face each other across a gap.", "check_against_measurements": {"summary": "Barriers for holes were compared with 18 photoemission values from three groups, mostly of simple oxides on GaN. A change of insulator within one group's values was 0.63 eV off, against 1.03 eV for predicting no change, but among the metal oxides alone it was hardly better than predicting no change. Barriers for electrons failed the same check (1.6 eV off, no better than no change), and oxynitrides, the interface's own dipole and the other properties are unchecked.", "properties": {"barrier for holes": {"bar": "missed, with an error in a change of 0.63 eV, where 0.5 was allowed and predicting no change gives 1.03", "least_change_taken_as_resolved": "0.65 eV"}}, "failed": {"barrier for electrons": "an error in a change of 1.63 eV, against a bar of 0.50 and 1.60 for predicting no change"}}, "known_limit": "Against 12 measured cases on GaN and SiC, ten of this method's conduction edges were within about 0.8 eV, as often high as low. MgO's was about 3 eV too low, and that of an oxide of Al and Ti 1.5 eV too high. So a change in the barrier for electrons between insulators was no better than predicting none.", "caveats": ["By our own rule, a cell is partly crystallised if its cations' strongest Bragg peak is over half a perfect crystal's. Glassy ones have 0.15 to 0.4 of it, and some lie between.", "The hybrid's gaps of these glasses can miss those of real films by about 2 eV either way. Silica's is 9.9 eV against a measured 8.9 (Afanas'ev and Stesmans, 2000), and MgO's barriers on GaN are 2.3 eV for holes and 0.1 for electrons, against a measured 1.2 and 2.8 (Supardan and colleagues, 2019)."], "quench_ps": 13.8, "partly_crystallised": false, "strongest_bragg_peak_of_the_cations": 0.203, "barriers_ev": {"electrons": 0.011, "holes": 1.93}, "r2scan_gap_at_one_k_point_ev": 1.785, "largest_force_left_ev_angstrom": 0.67, "structure_from_learned_potential": {"lattice_angstrom": [[9.228, 5.328, 0.0], [-9.228, 5.328, 0.0], [0.0, 0.0, 44.064]], "sites_fractional": [["Si", 0.9931, 0.5011, 0.6224], ["Si", 0.1682, 0.8428, 0.6229], ["Si", 0.9957, 0.0071, 0.6207], ["Si", 0.1707, 0.3434, 0.6198], ["Si", 0.3281, 0.6619, 0.6217], ["Si", 0.3389, 0.1774, 0.6225], ["Si", 0.5011, 0.4987, 0.6214], ["Si", 0.66, 0.8358, 0.6215], ["Si", 0.4998, 0.9989, 0.6219], ["Si", 0.6585, 0.3363, 0.6219], ["Si", 0.8349, 0.6781, 0.6239], ["Si", 0.834, 0.1707, 0.6201], ["C", 0.1631, 0.6699, 0.6092], ["C", 0.3356, 0.0057, 0.6088], ["C", 0.1661, 0.1711, 0.6085], ["C", 0.337, 0.504, 0.6061], ["C", 0.4937, 0.831, 0.6071], ["C", 0.4985, 0.3362, 0.6049], ["C", 0.6664, 0.6717, 0.6087], ["C", 0.8282, 0.001, 0.6066], ["C", 0.6658, 0.1695, 0.6085], ["C", 0.8299, 0.506, 0.6089], ["C", 0.0009, 0.8411, 0.6083], ["C", 0.9998, 0.3388, 0.6069], ["Si", 0.1659, 0.6674, 0.5654], ["Si", 0.334, 0.0012, 0.5653], ["Si", 0.167, 0.1675, 0.565], ["Si", 0.3345, 0.5007, 0.5641], ["Si", 0.4986, 0.8323, 0.5646], ["Si", 0.4996, 0.3336, 0.5638], ["Si", 0.6667, 0.6673, 0.5653], ["Si", 0.8322, 0.9996, 0.5642], ["Si", 0.6661, 0.1672, 0.5651], ["Si", 0.8324, 0.5014, 0.5655], ["Si", 0.0, 0.8345, 0.5651], ["Si", 0.9999, 0.3347, 0.5644], ["C", 0.1667, 0.5, 0.5506], ["C", 0.3333, 0.8333, 0.5506], ["C", 0.1667, 1.0, 0.5506], ["C", 0.3333, 0.3333, 0.5506], ["C", 0.5, 0.6667, 0.5506], ["C", 0.5, 0.1667, 0.5506], ["C", 0.6667, 0.5, 0.5506], ["C", 0.8333, 0.8333, 0.5506], ["C", 0.6667, 1.0, 0.5506], ["C", 0.8333, 0.3333, 0.5506], ["C", 0.0, 0.6667, 0.5506], ["C", 0.0, 0.1667, 0.5506], ["Si", 0.1667, 0.5, 0.5076], ["Si", 0.3333, 0.8333, 0.5076], ["Si", 0.1667, 1.0, 0.5076], ["Si", 0.3333, 0.3333, 0.5076], ["Si", 0.5, 0.6667, 0.5076], ["Si", 0.5, 0.1667, 0.5076], ["Si", 0.6667, 0.5, 0.5076], ["Si", 0.8333, 0.8333, 0.5076], ["Si", 0.6667, 1.0, 0.5076], ["Si", 0.8333, 0.3333, 0.5076], ["Si", 0.0, 0.6667, 0.5076], ["Si", 0.0, 0.1667, 0.5076], ["C", 0.1667, 0.6667, 0.4933], ["C", 0.3333, 0.0, 0.4933], ["C", 0.1667, 0.1667, 0.4933], ["C", 0.3333, 0.5, 0.4933], ["C", 0.5, 0.8333, 0.4933], ["C", 0.5, 0.3333, 0.4933], ["C", 0.6667, 0.6667, 0.4933], ["C", 0.8333, 0.0, 0.4933], ["C", 0.6667, 0.1667, 0.4933], ["C", 0.8333, 0.5, 0.4933], ["C", 0.0, 0.8333, 0.4933], ["C", 0.0, 0.3333, 0.4933], ["Si", 0.1667, 0.6667, 0.4505], ["Si", 0.3333, 0.0, 0.4505], ["Si", 0.1667, 0.1667, 0.4505], ["Si", 0.3333, 0.5, 0.4505], ["Si", 0.5, 0.8333, 0.4505], ["Si", 0.5, 0.3333, 0.4505], ["Si", 0.6667, 0.6667, 0.4505], ["Si", 0.8333, 0.0, 0.4505], ["Si", 0.6667, 0.1667, 0.4505], ["Si", 0.8333, 0.5, 0.4505], ["Si", 0.0, 0.8333, 0.4505], ["Si", 0.0, 0.3333, 0.4505], ["C", 1.0, 0.5, 0.4363], ["C", 0.1667, 0.8333, 0.4363], ["C", 0.0, 0.0, 0.4363], ["C", 0.1667, 0.3333, 0.4363], ["C", 0.3333, 0.6667, 0.4363], ["C", 0.3333, 0.1667, 0.4363], ["C", 0.5, 0.5, 0.4363], ["C", 0.6667, 0.8333, 0.4363], ["C", 0.5, 1.0, 0.4363], ["C", 0.6667, 0.3333, 0.4363], ["C", 0.8333, 0.6667, 0.4363], ["C", 0.8333, 0.1667, 0.4363], ["Si", 1.0, 0.5, 0.3934], ["Si", 0.1667, 0.8333, 0.3934], ["Si", 0.0, 0.0, 0.3934], ["Si", 0.1667, 0.3333, 0.3934], ["Si", 0.3333, 0.6667, 0.3934], ["Si", 0.3333, 0.1667, 0.3934], ["Si", 0.5, 0.5, 0.3934], ["Si", 0.6667, 0.8333, 0.3934], ["Si", 0.5, 1.0, 0.3934], ["Si", 0.6667, 0.3333, 0.3934], ["Si", 0.8333, 0.6667, 0.3934], ["Si", 0.8333, 0.1667, 0.3934], ["C", 0.1667, 0.6667, 0.379], ["C", 0.3333, 0.0, 0.379], ["C", 0.1667, 0.1667, 0.379], ["C", 0.3333, 0.5, 0.379], ["C", 0.5, 0.8333, 0.379], ["C", 0.5, 0.3333, 0.379], ["C", 0.6667, 0.6667, 0.379], ["C", 0.8333, 0.0, 0.379], ["C", 0.6667, 0.1667, 0.379], ["C", 0.8333, 0.5, 0.379], ["C", 0.0, 0.8333, 0.379], ["C", 0.0, 0.3333, 0.379], ["H", 0.1667, 0.6667, 0.3548], ["H", 0.3333, 0.0, 0.3548], ["H", 0.1667, 0.1667, 0.3548], ["H", 0.3333, 0.5, 0.3548], ["H", 0.5, 0.8333, 0.3548], ["H", 0.5, 0.3333, 0.3548], ["H", 0.6667, 0.6667, 0.3548], ["H", 0.8333, 0.0, 0.3548], ["H", 0.6667, 0.1667, 0.3548], ["H", 0.8333, 0.5, 0.3548], ["H", 0.0, 0.8333, 0.3548], ["H", 0.0, 0.3333, 0.3548], ["Si", 0.9939, 0.4977, 0.9988], ["Si", 0.1624, 0.8294, 0.0002], ["Si", 0.9972, 0.9944, 0.0], ["Si", 0.1648, 0.3379, 0.999], ["Si", 0.3308, 0.6593, 0.9996], ["Si", 0.3317, 0.1676, 0.0005], ["Si", 0.5092, 0.5032, 0.9999], ["Si", 0.6637, 0.8323, 0.0022], ["Si", 0.4971, 0.9979, 0.9996], ["Si", 0.6648, 0.3292, 0.0001], ["Si", 0.8311, 0.6674, 0.9997], ["Si", 0.8405, 0.1654, 0.0019], ["C", 0.1644, 0.6625, 0.0131], ["C", 0.3305, 0.9986, 0.014], ["C", 0.1632, 0.1677, 0.0126], ["C", 0.3362, 0.4968, 0.0134], ["C", 0.494, 0.8301, 0.0139], ["C", 0.5003, 0.3328, 0.0145], ["C", 0.6673, 0.668, 0.0158], ["C", 0.8329, 0.9968, 0.0153], ["C", 0.6683, 0.1631, 0.0136], ["C", 0.8301, 0.4983, 0.0134], ["C", 0.9986, 0.8306, 0.0151], ["C", 0.0007, 0.3368, 0.0151], ["Si", 0.166, 0.6656, 0.0567], ["Si", 0.3326, 0.9996, 0.057], ["Si", 0.166, 0.1671, 0.0565], ["Si", 0.3339, 0.4991, 0.0568], ["Si", 0.4982, 0.8326, 0.0571], ["Si", 0.5002, 0.3336, 0.0572], ["Si", 0.6669, 0.6668, 0.0577], ["Si", 0.8335, 0.9992, 0.0577], ["Si", 0.6669, 0.1661, 0.0569], ["Si", 0.8329, 0.4997, 0.0567], ["Si", 0.9996, 0.8328, 0.0573], ["Si", 0.0004, 0.3346, 0.0574], ["C", 0.1667, 0.5, 0.0713], ["C", 0.3333, 0.8333, 0.0713], ["C", 0.1667, 1.0, 0.0713], ["C", 0.3333, 0.3333, 0.0713], ["C", 0.5, 0.6667, 0.0713], ["C", 0.5, 0.1667, 0.0713], ["C", 0.6667, 0.5, 0.0713], ["C", 0.8333, 0.8333, 0.0713], ["C", 0.6667, 1.0, 0.0713], ["C", 0.8333, 0.3333, 0.0713], ["C", 0.0, 0.6667, 0.0713], ["C", 0.0, 0.1667, 0.0713], ["Si", 0.1667, 0.5, 0.1143], ["Si", 0.3333, 0.8333, 0.1143], ["Si", 0.1667, 1.0, 0.1143], ["Si", 0.3333, 0.3333, 0.1143], ["Si", 0.5, 0.6667, 0.1143], ["Si", 0.5, 0.1667, 0.1143], ["Si", 0.6667, 0.5, 0.1143], ["Si", 0.8333, 0.8333, 0.1143], ["Si", 0.6667, 1.0, 0.1143], ["Si", 0.8333, 0.3333, 0.1143], ["Si", 0.0, 0.6667, 0.1143], ["Si", 0.0, 0.1667, 0.1143], ["C", 0.1667, 0.6667, 0.1286], ["C", 0.3333, 0.0, 0.1286], ["C", 0.1667, 0.1667, 0.1286], ["C", 0.3333, 0.5, 0.1286], ["C", 0.5, 0.8333, 0.1286], ["C", 0.5, 0.3333, 0.1286], ["C", 0.6667, 0.6667, 0.1286], ["C", 0.8333, 0.0, 0.1286], ["C", 0.6667, 0.1667, 0.1286], ["C", 0.8333, 0.5, 0.1286], ["C", 0.0, 0.8333, 0.1286], ["C", 0.0, 0.3333, 0.1286], ["Si", 0.1667, 0.6667, 0.1714], ["Si", 0.3333, 0.0, 0.1714], ["Si", 0.1667, 0.1667, 0.1714], ["Si", 0.3333, 0.5, 0.1714], ["Si", 0.5, 0.8333, 0.1714], ["Si", 0.5, 0.3333, 0.1714], ["Si", 0.6667, 0.6667, 0.1714], ["Si", 0.8333, 0.0, 0.1714], ["Si", 0.6667, 0.1667, 0.1714], ["Si", 0.8333, 0.5, 0.1714], ["Si", 0.0, 0.8333, 0.1714], ["Si", 0.0, 0.3333, 0.1714], ["C", 1.0, 0.5, 0.1856], ["C", 0.1667, 0.8333, 0.1856], ["C", 0.0, 0.0, 0.1856], ["C", 0.1667, 0.3333, 0.1856], ["C", 0.3333, 0.6667, 0.1856], ["C", 0.3333, 0.1667, 0.1856], ["C", 0.5, 0.5, 0.1856], ["C", 0.6667, 0.8333, 0.1856], ["C", 0.5, 1.0, 0.1856], ["C", 0.6667, 0.3333, 0.1856], ["C", 0.8333, 0.6667, 0.1856], ["C", 0.8333, 0.1667, 0.1856], ["Si", 1.0, 0.5, 0.2286], ["Si", 0.1667, 0.8333, 0.2286], ["Si", 0.0, 0.0, 0.2286], ["Si", 0.1667, 0.3333, 0.2286], ["Si", 0.3333, 0.6667, 0.2286], ["Si", 0.3333, 0.1667, 0.2286], ["Si", 0.5, 0.5, 0.2286], ["Si", 0.6667, 0.8333, 0.2286], ["Si", 0.5, 1.0, 0.2286], ["Si", 0.6667, 0.3333, 0.2286], ["Si", 0.8333, 0.6667, 0.2286], ["Si", 0.8333, 0.1667, 0.2286], ["C", 0.1667, 0.6667, 0.2429], ["C", 0.3333, 0.0, 0.2429], ["C", 0.1667, 0.1667, 0.2429], ["C", 0.3333, 0.5, 0.2429], ["C", 0.5, 0.8333, 0.2429], ["C", 0.5, 0.3333, 0.2429], ["C", 0.6667, 0.6667, 0.2429], ["C", 0.8333, 0.0, 0.2429], ["C", 0.6667, 0.1667, 0.2429], ["C", 0.8333, 0.5, 0.2429], ["C", 0.0, 0.8333, 0.2429], ["C", 0.0, 0.3333, 0.2429], ["H", 0.1667, 0.6667, 0.2672], ["H", 0.3333, 0.0, 0.2672], ["H", 0.1667, 0.1667, 0.2672], ["H", 0.3333, 0.5, 0.2672], ["H", 0.5, 0.8333, 0.2672], ["H", 0.5, 0.3333, 0.2672], ["H", 0.6667, 0.6667, 0.2672], ["H", 0.8333, 0.0, 0.2672], ["H", 0.6667, 0.1667, 0.2672], ["H", 0.8333, 0.5, 0.2672], ["H", 0.0, 0.8333, 0.2672], ["H", 0.0, 0.3333, 0.2672], ["O", 0.8539, 0.1697, 0.6571], ["Ti", 0.0, 0.1018, 0.7912], ["O", 0.7139, 0.0912, 0.7461], ["O", 0.3121, 0.6318, 0.6588], ["O", 0.5427, 0.892, 0.832], ["N", 0.1934, 0.539, 0.9144], ["O", 0.8269, 0.5225, 0.6957], ["B", 0.67, 0.832, 0.9359], ["O", 0.2095, 0.9907, 0.8394], ["Ti", 0.6127, 0.8314, 0.7986], ["N", 0.8482, 0.716, 0.6623], ["N", 0.8206, 0.6775, 0.9611], ["B", 0.6791, 0.6314, 0.9501], ["O", 0.6749, 0.712, 0.7681], ["N", 0.1443, 0.3604, 0.9592], ["N", 0.5568, 0.6677, 0.8262], ["O", 0.1221, 0.0394, 0.7778], ["B", 0.3112, 0.6311, 0.8944], ["O", 0.3877, 0.0004, 0.8061], ["Ti", 0.9636, 0.6673, 0.8061], ["Ti", 0.9854, 0.4537, 0.9202], ["O", 0.879, 0.6895, 0.8395], ["O", 0.3646, 0.2117, 0.6585], ["B", 0.9959, 0.2586, 0.9482], ["O", 0.9303, 0.3406, 0.8422], ["B", 0.8147, 0.0527, 0.7389], ["Ti", 0.8342, 0.0428, 0.8903], ["O", 0.3153, 0.9155, 0.7453], ["Ti", 0.8142, 0.3034, 0.7736], ["O", 0.4475, 0.2653, 0.8302], ["O", 0.0812, 0.1597, 0.8292], ["B", 0.1444, 0.0767, 0.9003], ["O", 0.7248, 0.1607, 0.8107], ["O", 0.3175, 0.6291, 0.9626], ["O", 0.0813, 0.6801, 0.6945], ["O", 0.974, 0.0273, 0.6586], ["O", 0.7412, 0.8493, 0.8697], ["O", 0.6286, 0.5107, 0.868], ["O", 0.0097, 0.1908, 0.6975], ["O", 0.3463, 0.1764, 0.9634], ["Ti", 0.7941, 0.7049, 0.8742], ["Ti", 0.3892, 0.3831, 0.745], ["B", 0.9609, 0.5596, 0.6835], ["O", 0.9772, 0.4888, 0.9608], ["O", 0.626, 0.332, 0.6576], ["O", 0.6497, 0.8364, 0.9659], ["Ti", 0.1961, 0.9957, 0.7446], ["O", 0.1599, 0.7823, 0.81], ["B", 0.2271, 0.4973, 0.6728], ["O", 0.2155, 0.3564, 0.753], ["O", 0.6798, 0.2761, 0.8477], ["O", 0.3187, 0.4072, 0.8409], ["O", 0.9763, 0.4867, 0.6595], ["O", 0.5474, 0.5279, 0.963], ["B", 0.2512, 0.9228, 0.8187], ["Ti", 0.0155, 0.8456, 0.9401], ["O", 0.9524, 0.2651, 0.9185], ["O", 0.3061, 0.606, 0.8619], ["Ti", 0.2472, 0.1771, 0.8445], ["B", 0.7834, 0.222, 0.8412], ["O", 0.1729, 0.8725, 0.6595], ["B", 0.0203, 0.3651, 0.8188], ["O", 0.7401, 0.6883, 0.7095], ["O", 0.8814, 0.4796, 0.7928], ["O", 0.5216, 0.8265, 0.7615], ["O", 0.6462, 0.3083, 0.9629], ["O", 0.1595, 0.4805, 0.8205], ["O", 0.9242, 0.7475, 0.9022], ["B", 0.501, 0.3428, 0.6688], ["O", 0.506, 0.4764, 0.6577], ["Ti", 0.4887, 0.1634, 0.9439], ["O", 0.5226, 0.8587, 0.7037], ["Ti", 0.8962, 0.875, 0.693], ["O", 0.7054, 0.9539, 0.9199], ["N", 0.8224, 0.9241, 0.7956], ["O", 0.4734, 0.4369, 0.783], ["Ti", 0.5964, 0.7382, 0.7316], ["N", 0.3364, 0.1818, 0.736], ["O", 0.5277, 0.2217, 0.9044], ["B", 0.7885, 0.6234, 0.689], ["O", 0.517, 0.1284, 0.7128], ["O", 0.7677, 0.1195, 0.8639], ["O", 0.7852, 0.9336, 0.7208], ["O", 0.5054, 0.9715, 0.6587], ["O", 0.1829, 0.4826, 0.7019], ["Ti", 0.5489, 0.176, 0.811], ["O", 0.9257, 0.3717, 0.7391], ["B", 0.1079, 0.8163, 0.687], ["Ti", 0.4998, 0.471, 0.8229], ["O", 0.2507, 0.1938, 0.8848], ["O", 0.9782, 0.2846, 0.7927], ["O", 0.6663, 0.708, 0.9245], ["O", 0.912, 0.7558, 0.7774], ["O", 0.8811, 0.1681, 0.9658], ["B", 0.4554, 0.2131, 0.716], ["O", 0.491, 0.0102, 0.9623], ["O", 0.9951, 0.9802, 0.963], ["O", 0.4418, 0.7475, 0.8994], ["O", 0.8399, 0.449, 0.898], ["N", 0.068, 0.8993, 0.7079], ["Ti", 0.6604, 0.363, 0.8812], ["O", 0.9527, 0.1316, 0.7498], ["O", 0.5049, 0.3467, 0.7023], ["O", 0.1732, 0.9886, 0.9169], ["O", 0.0041, 0.0495, 0.8973], ["O", 0.6137, 0.2551, 0.7747], ["O", 0.6437, 0.8474, 0.6593], ["B", 0.951, 0.1415, 0.6709], ["Ti", 0.5009, 0.9753, 0.7342], ["B", 0.256, 0.4936, 0.8414], ["O", 0.1795, 0.3704, 0.6562], ["B", 0.8126, 0.7992, 0.7802], ["O", 0.1383, 0.8138, 0.9633], ["Ti", 0.5354, 0.7709, 0.8598], ["B", 0.5559, 0.8926, 0.6734], ["O", 0.4589, 0.5646, 0.7249], ["Ti", 0.066, 0.3331, 0.7277], ["B", 0.2248, 0.5102, 0.9457]]}, "structure_after_r2scan": {"lattice_angstrom": [[9.228, 5.328, 0.0], [-9.228, 5.328, 0.0], [0.0, 0.0, 44.064]], "sites_fractional": [["Si", 0.9949, 0.4976, 0.6222], ["Si", 0.1698, 0.8386, 0.6224], ["Si", 0.9977, 0.003, 0.6201], ["Si", 0.1711, 0.3387, 0.6196], ["Si", 0.329, 0.6578, 0.6217], ["Si", 0.3394, 0.1722, 0.6224], ["Si", 0.5021, 0.4943, 0.6221], ["Si", 0.6629, 0.833, 0.6214], ["Si", 0.5017, 0.9949, 0.6227], ["Si", 0.6606, 0.3321, 0.6218], ["Si", 0.8365, 0.6748, 0.6238], ["Si", 0.8373, 0.1681, 0.6206], ["C", 0.1646, 0.6666, 0.6091], ["C", 0.3376, 0.0021, 0.6089], ["C", 0.1675, 0.1677, 0.6083], ["C", 0.3382, 0.5001, 0.6064], ["C", 0.4953, 0.8278, 0.6075], ["C", 0.4998, 0.3327, 0.6051], ["C", 0.6669, 0.6679, 0.609], ["C", 0.8302, 0.9985, 0.6066], ["C", 0.6679, 0.1658, 0.6091], ["C", 0.8312, 0.5024, 0.609], ["C", 0.0025, 0.8378, 0.6081], ["C", 0.0011, 0.3357, 0.6068], ["Si", 0.1662, 0.6667, 0.5653], ["Si", 0.3347, 0.0007, 0.5654], ["Si", 0.1674, 0.1669, 0.5648], ["Si", 0.3349, 0.5002, 0.5643], ["Si", 0.4986, 0.8317, 0.5647], ["Si", 0.4998, 0.3332, 0.564], ["Si", 0.6664, 0.6664, 0.5654], ["Si", 0.8323, 0.9993, 0.5642], ["Si", 0.6665, 0.1664, 0.5653], ["Si", 0.8325, 0.5008, 0.5655], ["Si", 0.0002, 0.8339, 0.5649], ["Si", 1.0, 0.3341, 0.5644], ["C", 0.1667, 0.5, 0.5506], ["C", 0.3333, 0.8333, 0.5506], ["C", 0.1667, 1.0, 0.5506], ["C", 0.3333, 0.3333, 0.5506], ["C", 0.5, 0.6667, 0.5506], ["C", 0.5, 0.1667, 0.5506], ["C", 0.6667, 0.5, 0.5506], ["C", 0.8333, 0.8333, 0.5506], ["C", 0.6667, 1.0, 0.5506], ["C", 0.8333, 0.3333, 0.5506], ["C", 0.0, 0.6667, 0.5506], ["C", 0.0, 0.1667, 0.5506], ["Si", 0.1667, 0.5, 0.5076], ["Si", 0.3333, 0.8333, 0.5076], ["Si", 0.1667, 1.0, 0.5076], ["Si", 0.3333, 0.3333, 0.5076], ["Si", 0.5, 0.6667, 0.5076], ["Si", 0.5, 0.1667, 0.5076], ["Si", 0.6667, 0.5, 0.5076], ["Si", 0.8333, 0.8333, 0.5076], ["Si", 0.6667, 1.0, 0.5076], ["Si", 0.8333, 0.3333, 0.5076], ["Si", 0.0, 0.6667, 0.5076], ["Si", 0.0, 0.1667, 0.5076], ["C", 0.1667, 0.6667, 0.4933], ["C", 0.3333, 0.0, 0.4933], ["C", 0.1667, 0.1667, 0.4933], ["C", 0.3333, 0.5, 0.4933], ["C", 0.5, 0.8333, 0.4933], ["C", 0.5, 0.3333, 0.4933], ["C", 0.6667, 0.6667, 0.4933], ["C", 0.8333, 0.0, 0.4933], ["C", 0.6667, 0.1667, 0.4933], ["C", 0.8333, 0.5, 0.4933], ["C", 0.0, 0.8333, 0.4933], ["C", 0.0, 0.3333, 0.4933], ["Si", 0.1667, 0.6667, 0.4505], ["Si", 0.3333, 0.0, 0.4505], ["Si", 0.1667, 0.1667, 0.4505], ["Si", 0.3333, 0.5, 0.4505], ["Si", 0.5, 0.8333, 0.4505], ["Si", 0.5, 0.3333, 0.4505], ["Si", 0.6667, 0.6667, 0.4505], ["Si", 0.8333, 0.0, 0.4505], ["Si", 0.6667, 0.1667, 0.4505], ["Si", 0.8333, 0.5, 0.4505], ["Si", 0.0, 0.8333, 0.4505], ["Si", 0.0, 0.3333, 0.4505], ["C", 1.0, 0.5, 0.4363], ["C", 0.1667, 0.8333, 0.4363], ["C", 0.0, 0.0, 0.4363], ["C", 0.1667, 0.3333, 0.4363], ["C", 0.3333, 0.6667, 0.4363], ["C", 0.3333, 0.1667, 0.4363], ["C", 0.5, 0.5, 0.4363], ["C", 0.6667, 0.8333, 0.4363], ["C", 0.5, 1.0, 0.4363], ["C", 0.6667, 0.3333, 0.4363], ["C", 0.8333, 0.6667, 0.4363], ["C", 0.8333, 0.1667, 0.4363], ["Si", 1.0, 0.5, 0.3934], ["Si", 0.1667, 0.8333, 0.3934], ["Si", 0.0, 0.0, 0.3934], ["Si", 0.1667, 0.3333, 0.3934], ["Si", 0.3333, 0.6667, 0.3934], ["Si", 0.3333, 0.1667, 0.3934], ["Si", 0.5, 0.5, 0.3934], ["Si", 0.6667, 0.8333, 0.3934], ["Si", 0.5, 1.0, 0.3934], ["Si", 0.6667, 0.3333, 0.3934], ["Si", 0.8333, 0.6667, 0.3934], ["Si", 0.8333, 0.1667, 0.3934], ["C", 0.1667, 0.6667, 0.379], ["C", 0.3333, 0.0, 0.379], ["C", 0.1667, 0.1667, 0.379], ["C", 0.3333, 0.5, 0.379], ["C", 0.5, 0.8333, 0.379], ["C", 0.5, 0.3333, 0.379], ["C", 0.6667, 0.6667, 0.379], ["C", 0.8333, 0.0, 0.379], ["C", 0.6667, 0.1667, 0.379], ["C", 0.8333, 0.5, 0.379], ["C", 0.0, 0.8333, 0.379], ["C", 0.0, 0.3333, 0.379], ["H", 0.1667, 0.6667, 0.3548], ["H", 0.3333, 0.0, 0.3548], ["H", 0.1667, 0.1667, 0.3548], ["H", 0.3333, 0.5, 0.3548], ["H", 0.5, 0.8333, 0.3548], ["H", 0.5, 0.3333, 0.3548], ["H", 0.6667, 0.6667, 0.3548], ["H", 0.8333, 0.0, 0.3548], ["H", 0.6667, 0.1667, 0.3548], ["H", 0.8333, 0.5, 0.3548], ["H", 0.0, 0.8333, 0.3548], ["H", 0.0, 0.3333, 0.3548], ["Si", 0.9953, 0.5016, 0.9988], ["Si", 0.1643, 0.8305, 0.0022], ["Si", 0.9999, 0.9957, 0.9999], ["Si", 0.1646, 0.3395, 0.9987], ["Si", 0.3328, 0.6612, 0.9999], ["Si", 0.3324, 0.1694, 0.0007], ["Si", 0.5087, 0.5027, 0.0007], ["Si", 0.6656, 0.8355, 0.0011], ["Si", 0.4972, 0.9994, 0.9995], ["Si", 0.6632, 0.3287, 0.9994], ["Si", 0.8316, 0.6683, 0.0003], ["Si", 0.8408, 0.1673, 0.0006], ["C", 0.1664, 0.6633, 0.0139], ["C", 0.3317, 0.0005, 0.0144], ["C", 0.1641, 0.1694, 0.0126], ["C", 0.3364, 0.4976, 0.0136], ["C", 0.4962, 0.832, 0.0135], ["C", 0.5006, 0.3332, 0.0148], ["C", 0.6674, 0.6706, 0.0156], ["C", 0.8347, 0.9989, 0.0144], ["C", 0.669, 0.1642, 0.0132], ["C", 0.8296, 0.4986, 0.0133], ["C", 0.999, 0.8316, 0.0157], ["C", 0.9999, 0.3379, 0.0146], ["Si", 0.1662, 0.6653, 0.057], ["Si", 0.333, 0.0001, 0.0572], ["Si", 0.166, 0.1675, 0.0565], ["Si", 0.3338, 0.4989, 0.0568], ["Si", 0.4988, 0.8329, 0.0568], ["Si", 0.5003, 0.3336, 0.0572], ["Si", 0.6669, 0.6675, 0.0576], ["Si", 0.8337, 0.9995, 0.0572], ["Si", 0.6673, 0.1662, 0.0566], ["Si", 0.8325, 0.4993, 0.0566], ["Si", 0.9992, 0.8329, 0.0576], ["Si", 0.0, 0.3347, 0.057], ["C", 0.1667, 0.5, 0.0713], ["C", 0.3333, 0.8333, 0.0713], ["C", 0.1667, 1.0, 0.0713], ["C", 0.3333, 0.3333, 0.0713], ["C", 0.5, 0.6667, 0.0713], ["C", 0.5, 0.1667, 0.0713], ["C", 0.6667, 0.5, 0.0713], ["C", 0.8333, 0.8333, 0.0713], ["C", 0.6667, 1.0, 0.0713], ["C", 0.8333, 0.3333, 0.0713], ["C", 0.0, 0.6667, 0.0713], ["C", 0.0, 0.1667, 0.0713], ["Si", 0.1667, 0.5, 0.1143], ["Si", 0.3333, 0.8333, 0.1143], ["Si", 0.1667, 1.0, 0.1143], ["Si", 0.3333, 0.3333, 0.1143], ["Si", 0.5, 0.6667, 0.1143], ["Si", 0.5, 0.1667, 0.1143], ["Si", 0.6667, 0.5, 0.1143], ["Si", 0.8333, 0.8333, 0.1143], ["Si", 0.6667, 1.0, 0.1143], ["Si", 0.8333, 0.3333, 0.1143], ["Si", 0.0, 0.6667, 0.1143], ["Si", 0.0, 0.1667, 0.1143], ["C", 0.1667, 0.6667, 0.1286], ["C", 0.3333, 0.0, 0.1286], ["C", 0.1667, 0.1667, 0.1286], ["C", 0.3333, 0.5, 0.1286], ["C", 0.5, 0.8333, 0.1286], ["C", 0.5, 0.3333, 0.1286], ["C", 0.6667, 0.6667, 0.1286], ["C", 0.8333, 0.0, 0.1286], ["C", 0.6667, 0.1667, 0.1286], ["C", 0.8333, 0.5, 0.1286], ["C", 0.0, 0.8333, 0.1286], ["C", 0.0, 0.3333, 0.1286], ["Si", 0.1667, 0.6667, 0.1714], ["Si", 0.3333, 0.0, 0.1714], ["Si", 0.1667, 0.1667, 0.1714], ["Si", 0.3333, 0.5, 0.1714], ["Si", 0.5, 0.8333, 0.1714], ["Si", 0.5, 0.3333, 0.1714], ["Si", 0.6667, 0.6667, 0.1714], ["Si", 0.8333, 0.0, 0.1714], ["Si", 0.6667, 0.1667, 0.1714], ["Si", 0.8333, 0.5, 0.1714], ["Si", 0.0, 0.8333, 0.1714], ["Si", 0.0, 0.3333, 0.1714], ["C", 1.0, 0.5, 0.1856], ["C", 0.1667, 0.8333, 0.1856], ["C", 0.0, 0.0, 0.1856], ["C", 0.1667, 0.3333, 0.1856], ["C", 0.3333, 0.6667, 0.1856], ["C", 0.3333, 0.1667, 0.1856], ["C", 0.5, 0.5, 0.1856], ["C", 0.6667, 0.8333, 0.1856], ["C", 0.5, 1.0, 0.1856], ["C", 0.6667, 0.3333, 0.1856], ["C", 0.8333, 0.6667, 0.1856], ["C", 0.8333, 0.1667, 0.1856], ["Si", 1.0, 0.5, 0.2286], ["Si", 0.1667, 0.8333, 0.2286], ["Si", 0.0, 0.0, 0.2286], ["Si", 0.1667, 0.3333, 0.2286], ["Si", 0.3333, 0.6667, 0.2286], ["Si", 0.3333, 0.1667, 0.2286], ["Si", 0.5, 0.5, 0.2286], ["Si", 0.6667, 0.8333, 0.2286], ["Si", 0.5, 1.0, 0.2286], ["Si", 0.6667, 0.3333, 0.2286], ["Si", 0.8333, 0.6667, 0.2286], ["Si", 0.8333, 0.1667, 0.2286], ["C", 0.1667, 0.6667, 0.2429], ["C", 0.3333, 0.0, 0.2429], ["C", 0.1667, 0.1667, 0.2429], ["C", 0.3333, 0.5, 0.2429], ["C", 0.5, 0.8333, 0.2429], ["C", 0.5, 0.3333, 0.2429], ["C", 0.6667, 0.6667, 0.2429], ["C", 0.8333, 0.0, 0.2429], ["C", 0.6667, 0.1667, 0.2429], ["C", 0.8333, 0.5, 0.2429], ["C", 0.0, 0.8333, 0.2429], ["C", 0.0, 0.3333, 0.2429], ["H", 0.1667, 0.6667, 0.2672], ["H", 0.3333, 0.0, 0.2672], ["H", 0.1667, 0.1667, 0.2672], ["H", 0.3333, 0.5, 0.2672], ["H", 0.5, 0.8333, 0.2672], ["H", 0.5, 0.3333, 0.2672], ["H", 0.6667, 0.6667, 0.2672], ["H", 0.8333, 0.0, 0.2672], ["H", 0.6667, 0.1667, 0.2672], ["H", 0.8333, 0.5, 0.2672], ["H", 0.0, 0.8333, 0.2672], ["H", 0.0, 0.3333, 0.2672], ["O", 0.8644, 0.168, 0.6577], ["Ti", 0.0045, 0.0728, 0.7945], ["O", 0.7045, 0.0665, 0.7481], ["O", 0.3132, 0.6233, 0.6588], ["O", 0.5819, 0.8678, 0.8351], ["N", 0.1999, 0.5544, 0.9148], ["O", 0.8309, 0.5162, 0.6956], ["B", 0.6736, 0.8264, 0.935], ["O", 0.2811, 0.9752, 0.8324], ["Ti", 0.6171, 0.7981, 0.799], ["N", 0.8509, 0.7104, 0.6623], ["N", 0.8216, 0.6793, 0.9615], ["B", 0.6787, 0.6265, 0.9511], ["O", 0.6849, 0.684, 0.7681], ["N", 0.1438, 0.3696, 0.9588], ["N", 0.5383, 0.6242, 0.8236], ["O", 0.1122, 0.0119, 0.7742], ["B", 0.3217, 0.6144, 0.8944], ["O", 0.4464, 0.9888, 0.7943], ["Ti", 0.0181, 0.6615, 0.8051], ["Ti", 0.9944, 0.5004, 0.9191], ["O", 0.9641, 0.6815, 0.8434], ["O", 0.365, 0.2024, 0.6587], ["B", 0.9925, 0.2817, 0.9478], ["O", 0.9424, 0.3166, 0.8468], ["B", 0.8124, 0.0382, 0.7426], ["Ti", 0.8479, 0.9611, 0.8859], ["O", 0.3064, 0.8836, 0.7407], ["Ti", 0.8761, 0.2953, 0.7784], ["O", 0.5032, 0.2445, 0.8338], ["O", 0.1006, 0.0962, 0.8306], ["B", 0.1676, 0.0373, 0.9015], ["O", 0.7723, 0.1337, 0.8107], ["O", 0.3247, 0.635, 0.9628], ["O", 0.0837, 0.6716, 0.6949], ["O", 0.9792, 0.0204, 0.6582], ["O", 0.757, 0.7747, 0.8694], ["O", 0.6631, 0.4912, 0.8556], ["O", 0.0048, 0.1642, 0.6996], ["O", 0.347, 0.1801, 0.9636], ["Ti", 0.8484, 0.638, 0.8749], ["Ti", 0.4017, 0.3578, 0.7436], ["B", 0.9642, 0.5515, 0.6835], ["O", 0.9831, 0.5076, 0.9607], ["O", 0.6272, 0.3242, 0.6576], ["O", 0.6584, 0.8505, 0.9643], ["Ti", 0.1961, 0.9716, 0.7423], ["O", 0.2145, 0.7743, 0.8002], ["B", 0.2314, 0.4884, 0.6725], ["O", 0.2252, 0.3283, 0.7514], ["O", 0.6863, 0.1811, 0.8533], ["O", 0.3419, 0.3546, 0.8388], ["O", 0.9806, 0.4804, 0.6593], ["O", 0.5485, 0.5233, 0.964], ["B", 0.3134, 0.9111, 0.8092], ["Ti", 0.0241, 0.8397, 0.9414], ["O", 0.9476, 0.3107, 0.9205], ["O", 0.3665, 0.5224, 0.8771], ["Ti", 0.2784, 0.1405, 0.8432], ["B", 0.8164, 0.1778, 0.8432], ["O", 0.1766, 0.8628, 0.6591], ["B", 0.0572, 0.351, 0.8289], ["O", 0.7414, 0.6796, 0.7086], ["O", 0.9611, 0.4786, 0.7972], ["O", 0.5262, 0.7976, 0.7619], ["O", 0.6392, 0.3043, 0.9624], ["O", 0.1889, 0.4595, 0.8399], ["O", 0.9709, 0.6947, 0.9082], ["B", 0.5017, 0.3317, 0.6688], ["O", 0.5062, 0.4668, 0.6586], ["Ti", 0.481, 0.1584, 0.9429], ["O", 0.5316, 0.8454, 0.704], ["Ti", 0.8992, 0.8735, 0.6932], ["O", 0.7121, 0.9334, 0.9137], ["N", 0.83, 0.8899, 0.7973], ["O", 0.4899, 0.391, 0.7808], ["Ti", 0.6042, 0.7165, 0.7322], ["N", 0.3442, 0.1552, 0.7356], ["O", 0.5344, 0.2274, 0.9028], ["B", 0.792, 0.6158, 0.6882], ["O", 0.5318, 0.1115, 0.7148], ["O", 0.8407, 0.0743, 0.8589], ["O", 0.7992, 0.9221, 0.7256], ["O", 0.5088, 0.964, 0.6597], ["O", 0.194, 0.4718, 0.7021], ["Ti", 0.5999, 0.1531, 0.8117], ["O", 0.9569, 0.3722, 0.7416], ["B", 0.1109, 0.8063, 0.6862], ["Ti", 0.5286, 0.4436, 0.8202], ["O", 0.2544, 0.149, 0.8826], ["O", 0.0428, 0.284, 0.8015], ["O", 0.6611, 0.6972, 0.9255], ["O", 0.9179, 0.7195, 0.7808], ["O", 0.8822, 0.1744, 0.9644], ["B", 0.4652, 0.1909, 0.7158], ["O", 0.487, 0.01, 0.9622], ["O", 0.0038, 0.9785, 0.963], ["O", 0.4243, 0.7505, 0.8878], ["O", 0.8291, 0.4506, 0.8888], ["N", 0.069, 0.8899, 0.7064], ["Ti", 0.6483, 0.3151, 0.8726], ["O", 0.9418, 0.1343, 0.7565], ["O", 0.5068, 0.3261, 0.7028], ["O", 0.2169, 0.9768, 0.9207], ["O", 0.0161, 0.9787, 0.9015], ["O", 0.6912, 0.2826, 0.7831], ["O", 0.6529, 0.8463, 0.6593], ["B", 0.9559, 0.1325, 0.6712], ["Ti", 0.4989, 0.9478, 0.7359], ["B", 0.2961, 0.4439, 0.8516], ["O", 0.1784, 0.3598, 0.6564], ["B", 0.821, 0.7669, 0.7815], ["O", 0.1391, 0.8097, 0.9656], ["Ti", 0.5562, 0.7282, 0.861], ["B", 0.5616, 0.8858, 0.6738], ["O", 0.4662, 0.5424, 0.726], ["Ti", 0.0824, 0.32, 0.7272], ["B", 0.2268, 0.5173, 0.946]]}, "definitions": "The barrier for holes is the channel's valence edge less the insulator's, and that for electrons is the insulator's conduction edge less the channel's. By our own rule, the glass's valence edge passes over one filled level for every 20 anions, which in oxides usually puts it 0.2 to 0.7 eV under the highest, and with nitrogen can put it further. Its conduction edge passes over up to as many empty levels that are spread over fewer than ten atoms.", "run_times": ["r²SCAN and HSE06 on the channel's crystal (8 atoms): 8 s on 16 vCPUs (Intel Xeon).", "melt, quench and vibrations of the glass with PET-MAD, 6 runs (117 atoms): 2,244 to 2,780 s each on 4 vCPUs (AMD EPYC).", "r²SCAN relaxation of the glass in the DFT code, 6 runs (117 atoms): 202 to 978 s each on 16 vCPUs (AMD EPYC, Intel Xeon).", "levels of the glass in the DFT code, once with HSE06 and twice with dielectric-dependent PBE0, 6 runs (117 atoms): 269 to 354 s each on 16 vCPUs (AMD EPYC).", "melt and quench of the insulator on the channel with PET-MAD, 10 runs (286 atoms): 1,189 to 1,949 s each on 16 vCPUs (AMD EPYC).", "r²SCAN relaxation of the stack in the DFT code, 10 runs (382 atoms): 259 to 404 s each on 16 vCPUs (AMD EPYC, Intel Xeon)."]}